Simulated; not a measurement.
{"fragment": "CH3", "formula": "CH3", "covered_by": "(CH3)3CN*, 5 in the cell, or 2.9 a nm²", "face": "Mo(110)", "about": "Part of a network of reactions for the thermal atomic layer deposition of Mo on itself. The slab was cut from the crystal at rev-vdW-DF2's lattice (a = 3.149 Å), and is 6.7 Å thick, with its lowest 50% of atoms held. In rev-vdW-DF2's tests of this slab with Cl, CO and an adatom, a finer k-mesh than the energies' moved an energy of adsorption by up to 0.03 eV (1.5%), a wider cell (where the site was the same) by 0.02 eV (0.8%), and more held layers by 0.02 eV (0.9%), where the percentages are of those energies' mean size. ", "method": "Plane-wave PAW DFT in our DFT code. rev-vdW-DF2 made the structures and vibrations, from starts that learned potentials proposed, and r²SCAN+rVV10, optB88-vdW and RPBE are single points on those structures. optB88-vdW is close kin to rev-vdW-DF2, so their agreement shows little. RPBE has no dispersion, so it binds large fragments too weakly, to the slab and to each other. A star marks what is adsorbed. Energies are electronic, with no zero-point energy unless they say so. PET-MAD ran with D3 dispersion. The slab is Mo100, with its lowest 50 atoms held, in a cell of 1.75 nm² by 25 Å, with a dipole correction. Its k-mesh is 2×2 shifted for structures and 3×3 for energies, which are extrapolated from a Gaussian smearing of 0.2 eV. Each energy had a search for lower electronic states. rev-vdW-DF2's also tested for a magnet, and the other methods have spin only where it found one. In a bond or a structure the slab's atoms are marked (s) and the layer's (l), and z is from the slab's highest atom under the layer alone. Atoms count as bonded within 1.22 times the sum of their covalent radii plus 0.1 Å, and hollows of different stacking aren't told apart. Wavenumbers are with the slab held still, so by the reduced mass the stretch of a bond to one of its atoms is too low, by up to about half where that atom is much the lighter. The layer is held still too, so the stretch of a heavy atom's bond to one of its light atoms can be several times too low. The layer's copies are spectators, and whatever the equation names is added to them. Every structure has that same count, which stay whole on the slab but are arranged anew, and its energy is taken against the layer alone, as its own search arranged it, which needn't be the lowest way. What is added can squeeze the spectators into the rest of a small cell, which can cost more than on a wide face at this coverage. Only a metal atom that is added, bare or in a complex, may bond to spectators, and not if one of its ligands is their like. Any other bond to one counts as another species, and so as another step. Whether such a layer would form, or last at a process's temperature, isn't tested here.", "the_layer_alone_in_rev-vdW-DF2": {"copies_by_their_bonds": {"N to 3 Mo": 5}}, "known_errors": ["Against 9 binding energies of H, O and small molecules on Ru, Rh and Ir, derived from measurements, the mean absolute error was 0.33 eV (29% of the mean size) in rev-vdW-DF2, 0.49 (43%) in r²SCAN+rVV10, 0.33 (29%) in optB88-vdW and 0.29 (25%) in RPBE. In rev-vdW-DF2, all of them were too strong. RPBE's error is mostly that of NH₃ and two alkanes, which it binds too weakly or not at all. In rev-vdW-DF2, 7 differences between them of over 0.2 eV (0.61 on average) were 25% off, and 100% had the right sign. So rev-vdW-DF2 missed our pass mark (0.2 eV and 25%, with differences under 50% off and 85% right in sign). Trends between faces are barely tested. No measured case had a halogen, a precursor or a large ligand, or was on Mo or a compound.", "That check is of clean faces. Among spectators only two values were checked, water's binding among O on Ru and CO's barrier to burning among O on Rh (with 0.44 of a layer, against the measured 0.5), and the mean absolute error was 0.18 eV (20% of the mean size) in rev-vdW-DF2, 0.33 (37%) in r²SCAN+rVV10, 0.18 (21%) in optB88-vdW and 0.27 (30%) in RPBE. These are too few for a pass.", "A lower arrangement may exist. A fragment that is no step's reactant has seldom had such a start.", "Of 161 random states and tops on covered faces, a search twice as long from another seed found one lower by over 0.1 eV for 29 (18%), by 1.12 eV at most, and only a higher one for 25. It found one for 1 of the 2 that had none.", "In 14 random cases with no spin in the narrower cells, VASP's r²SCAN+rVV10 gave the saddles' heights over their two ends within 0.008 eV of this program's on average (1.0% of their mean size), and 0.04 eV at worst."], "search": "The learned potential PET-MAD relaxed 69 starts, and then 32 changes to the lowest. Some were set aside, as a spectator broke up (16 starts). Another learned potential relaxed the lowest again. DFT relaxed 4 of the proposed structures.", "reaction": "CH3(g) → CH3*", "its_energy_eV": {"covered": {"rev-vdW-DF2": -2.55, "r²SCAN+rVV10": -2.48, "optB88-vdW": -2.47, "RPBE": -1.69, "range": "0.86 eV, 37% of their mean size (0.08 eV without RPBE)", "signs": "agree"}, "clean": {"rev-vdW-DF2": -2.68, "r²SCAN+rVV10": -2.65, "optB88-vdW": -2.58, "RPBE": -2.04}}, "rise_from_the_clean_face_eV": {"rev-vdW-DF2": 0.13, "r²SCAN+rVV10": 0.17, "optB88-vdW": 0.1, "RPBE": 0.36, "range": "0.26 eV, 137% of their mean size (0.07 eV without RPBE)", "signs": "agree"}, "in_rev-vdW-DF2": {"bonded": "C to 3 Mo", "bonded_on_the_clean_face": "C to 3 Mo", "bonds_to_the_slab_Å": {"C1–Mo(s)": [2.27, 2.43, 2.46]}, "own_bonds_Å": {"C1–H2": 1.11, "C1–H3": 1.12, "C1–H4": 1.13}, "bader_charge_e": -0.53, "bader_charges_e": {"C1": -0.52, "H2": 0.03, "H3": -0.03, "H4": -0.01}, "work_function_eV": {"the_layer_alone": 3.5, "with_it": 3.44}, "wavenumbers_cm-1": "232 257 374 428 462 602 1207 1262 1317 2672 2723 2827", "to_the_nearest_spectators_Å": ["H3–H(l) 2.02", "H3–H(l) 2.17", "H4–H(l) 2.32"], "structure_Å": "C1 0.00 0.00 1.65; H2 0.79 -0.52 2.24; H3 -0.97 -0.43 2.02; H4 0.00 1.06 2.03; Mo(s) 1.18 -0.84 -0.10; Mo(s) 0.16 1.71 -0.07; Mo(s) -1.50 -0.86 -0.10; H(l) -1.97 0.60 3.45; H(l) -1.67 -2.27 2.96; H(l) 1.51 2.52 3.01"}, "notes": ["Some of the clean face's values are from a cell of another width."], "run_times": ["a search for a fragment's layers with the learned potential PET-MAD (226 atoms): 4,236 s on 16 vCPUs (AMD EPYC).", "anneals by molecular dynamics, and relaxations with a learned potential, and not DFT (170 atoms): 142 s on one shared H100.", "relaxations with a learned potential, and not DFT, 2 runs (170 to 174 atoms): 2 s each on one shared H100.", "rev-vdW-DF2 relaxation of a slab in our DFT code, 8 runs (170 to 174 atoms): 277 to 944 s each on 16 vCPUs (AMD EPYC, Intel Xeon).", "a run of our DFT code that needed more memory, 2 runs (170 to 174 atoms): 297 to 347 s each on 16 vCPUs (AMD EPYC).", "rev-vdW-DF2 single point on a slab in our DFT code, with a search for lower electronic states, 2 runs (170 to 174 atoms): 303 to 858 s each on 32 vCPUs (AMD EPYC, Intel Xeon).", "a search for a fragment's poses with the learned potential PET-MAD (104 atoms): 92 s on 16 vCPUs (AMD EPYC).", "a search for a fragment's poses among spectators with the learned potential PET-MAD (174 atoms): 645 s on 16 vCPUs (Intel Xeon).", "r²SCAN+rVV10 single point on a slab in our DFT code, with a search for lower electronic states, 2 runs (170 to 174 atoms): 345 to 802 s each on 16 vCPUs (AMD EPYC, Intel Xeon).", "optB88-vdW single point on a slab in our DFT code, with a search for lower electronic states, 2 runs (170 to 174 atoms): 108 to 179 s each on 16 vCPUs (AMD EPYC, Intel Xeon).", "RPBE single point on a slab in our DFT code, with a search for lower electronic states, 2 runs (170 to 174 atoms): 95 to 195 s each on 16 vCPUs (AMD EPYC, Intel Xeon).", "rev-vdW-DF2 single point on a slab in our DFT code, with a search for lower electronic states (170 atoms): 82 s on 16 vCPUs (AMD EPYC).", "rev-vdW-DF2 force constants of an adsorbate by finite differences in our DFT code (174 atoms): 940 s on 16 vCPUs (AMD EPYC)."]}